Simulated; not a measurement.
{"material": "amorphous La₂Hf₂O₇", "defect": "interstitial O", "method": "These results are calculated by density functional theory, in the hybrid HSE06 unless a key names another functional. The film is modelled by 6 periodic cells, with no surface, which were chosen from 8 for a low energy and a wide gap. First the learned potential PET-MAD-S 1.6 quenched them from the melt at about 80 K/ps, with springs to keep hot anions from pairing. r²SCAN then aged each by keeping whichever of over 100 local disturbances lowered it, and r²SCAN+rVV10 relaxed it to zero stress. Plain r²SCAN then relaxed its atoms once more. Each site is a random hollow of a cell. The film only relaxes about the defect, and isn't melted or annealed with it. The search can move the defect by a bond or more, and to another place at each charge. Our plane-wave PAW DFT code relaxed each charge at fixed volume and spin, first in r²SCAN (500 eV) from distorted starts and from the neighbouring charges' structures, and then in HSE06 (450 eV) from the best of those, at Γ. Spin–orbit coupling and zero-point motion are left out. Charged cells have Kumagai and Oba's correction, and vertical levels that of Gake et al., both in our own code, with the film's dielectric constants from perturbation theory in r²SCAN, at Γ in one to three of its cells.", "known_error": "In our tests, mostly on vacancies, H and main-group guests in oxides and nitrides, a site's thermodynamic level in HSE06 moved by 0.05 eV in VASP at the same structures (root mean square), by 0.2 in a cell four times as large, and by 0.2 with 60% more starts, which moved a mean of six sites by 0.1. Most hardly moved, and a few by 1 eV or more. Those starts moved HSE06's vertical levels by 0.4 eV, and formation energies in both HSE06 and r²SCAN by 0.2, apart from two sites in Si₃N₄. Where we compared them, HSE06's gaps of such cells lay from about 1.5 eV under measured ones (SiO₂ and AlN) to about 1 over (Nb₂O₅), so whether a level near an edge is in a real film's gap isn't settled.", "check_against_measurements": "In HSE06, eleven vertical levels in amorphous oxides were 0.9 eV from measured absorption, photoemission and detrapping energies (root mean square), which misses our bar of 0.6, though an absorption also has the attraction that these leave out. The error in a change was 1.2 eV, against 2.1 for predicting none. HSE06's thermodynamic levels in two silicate glasses failed against redox potentials in melts: under 80% of pairs were in order, and changes were worse than predicting none. A melt compensates each charge and these cells don't, and the errors follow the defect's charge, by about 1 eV for each unit.", "definitions": "A level is the Fermi level at which two relaxed charges are equal in energy, whatever barrier lies between them. A vertical level keeps the atoms of its first charge, and has no attraction between electron and hole. Each method's edges are its own highest filled and lowest empty levels of the same cell with nothing added. They can be tail states, and they and the film's own traps can lie on the miscoordinated atoms that a fast quench leaves. U is the level at which a charge gains an electron less that at which it loses one. It is given only at sites where every carrier is on or beside the defect, so its mean needn't be the difference of the mean levels. A carrier counts as spread if under about half of it lies in a sphere of 15 atoms' volume. So small a cell can't hold a shallow, hydrogen-like state. A state with no unpaired electron is spin-restricted. Each method has its own state of each charge, which is the lowest that it found, except that one with a spread carrier has to be 0.7 eV lower to count, and one with a carrier trapped elsewhere 0.5 eV. Charges that weren't tried can be lower, as the film itself can trap further carriers. A bond is any contact within 0.45 Å of the covalent radii's sum that no third atom bridges at over 80°. Formation energies have the Fermi level at the method's own valence edge, and exchange atoms with O₂ molecules. They leave out what the glass itself gained, where undoing the defect shows a gain. An atom's spin or share is that in its Voronoi cell.", "charges_tried": ["+1", "0", "−1", "−2"], "site": "3 of 6", "place_angstrom": [1.01, 9.3, 10.5], "the_host_cells_atoms_by_number_of_bonds_in_r2scan": {"Hf": {"5": 3, "6": 16, "7": 1}, "La": {"5": 1, "6": 3, "7": 7, "8": 8, "9": 1}, "O": {"3": 20, "4": 47, "5": 3}}, "structure_before_relaxing_made_from_the_r2scan_host": {"lattice_angstrom": [[11.878, 0.213, 0.035], [0.215, 11.761, 0.107], [0.031, 0.102, 11.601]], "positions_angstrom": {"Hf1": [8.32, 0.22, 1.72], "Hf2": [8.9, 5.42, 9.93], "Hf3": [9.6, 3.2, 1.26], "Hf4": [8.86, 8.99, 3.37], "Hf5": [3.09, 10.81, 6.84], "Hf6": [11.25, 7.83, 5.2], "Hf7": [8.63, 0.11, 5.78], "Hf8": [8.34, 3.37, 7.38], "Hf9": [8.2, 1.29, 10.08], "Hf10": [3.01, 11.13, 1.53], "Hf11": [10.87, 5.51, 7.36], "Hf12": [6.69, 7.65, 9.82], "Hf13": [4.72, 1.98, 1.8], "Hf14": [6.96, 2.97, 3.93], "Hf15": [0.87, 2.73, 1.65], "Hf16": [2.46, 3.64, 7.59], "Hf17": [12.36, 8.85, 8.2], "Hf18": [5.81, 8.55, 2.03], "Hf19": [3.46, 4.99, 1.31], "Hf20": [4.3, 4.86, 4.51], "La21": [11.92, 11.23, 11.11], "La22": [5.7, 1.19, 7.35], "La23": [5.98, 11.13, 4.28], "La24": [7.05, 5.65, 1.49], "La25": [11.6, 6.52, 1.8], "La26": [3.09, 8.28, 11.35], "La27": [5.18, 4.05, 9.68], "La28": [0.02, 12.08, 7.2], "La29": [9.1, 9.24, 11.42], "La30": [11.3, 2.83, 9.51], "La31": [7.27, 6.34, 5.54], "La32": [2.79, 1.07, 9.82], "La33": [2.66, 8.25, 4.17], "La34": [1.42, 5.57, 10.1], "La35": [-1.32, 3.19, 4.52], "La36": [8.71, 8.99, 7.62], "La37": [4.11, 7.35, 7.68], "La38": [5.72, 10.82, 10.55], "La39": [2.62, 1.7, 4.64], "La40": [11.44, -0.19, 3.33], "O41": [7.03, 1.4, 5.2], "O42": [1.76, 3.27, 9.64], "O43": [10.84, 7.6, 7.4], "O44": [2.39, 10.52, -0.37], "O45": [8.33, 1.93, 0.34], "O46": [7.36, 10.03, 2.22], "O47": [9.73, 1.57, 2.54], "O48": [10.02, 0.65, 9.77], "O49": [0.94, 5.0, 7.61], "O50": [10.21, 10.87, 1.39], "O51": [0.65, 0.71, 9.46], "O52": [1.02, 7.27, 0.22], "O53": [3.57, 5.73, 11.05], "O54": [6.6, 7.38, 7.77], "O55": [8.24, 3.83, 5.38], "O56": [6.61, 1.35, 2.47], "O57": [8.28, 1.33, 7.6], "O58": [9.63, 7.95, 1.83], "O59": [4.84, 8.41, 9.79], "O60": [9.13, 5.0, 0.32], "O61": [3.68, 9.11, 6.22], "O62": [1.93, 9.9, 2.62], "O63": [4.82, 9.22, 3.61], "O64": [3.64, 5.18, 8.39], "O65": [3.09, 3.83, 5.69], "O66": [1.45, 10.37, 8.0], "O67": [6.83, 5.65, 10.36], "O68": [10.8, 9.4, 4.0], "O69": [7.43, 9.58, 9.54], "O70": [8.7, 3.3, 9.53], "O71": [5.19, 3.88, 1.0], "O72": [4.59, 9.8, 0.91], "O73": [10.36, 1.11, 5.24], "O74": [10.9, 5.29, 9.55], "O75": [10.77, 5.75, 5.37], "O76": [11.31, 2.68, 0.22], "O77": [8.23, 3.85, 2.61], "O78": [10.13, 10.65, 6.89], "O79": [1.21, 0.68, 1.27], "O80": [7.32, 10.61, 6.35], "O81": [3.87, 0.41, 2.86], "O82": [4.89, 2.86, 3.86], "O83": [4.78, 6.4, 5.62], "O84": [0.61, 7.05, 3.71], "O85": [8.97, 8.03, 5.23], "O86": [11.13, 9.45, 9.7], "O87": [3.12, 5.68, 3.22], "O88": [3.99, 2.48, 8.36], "O89": [1.44, 4.62, 0.89], "O90": [6.41, 3.6, 7.66], "O91": [7.94, 11.42, 11.49], "O92": [1.64, 11.42, 5.45], "O93": [8.78, 5.41, 7.77], "O94": [8.81, 7.41, 9.81], "O95": [6.26, 4.95, 3.9], "O96": [1.96, 7.69, 9.03], "O97": [2.93, 2.95, 2.04], "O98": [4.73, 6.87, 1.54], "O99": [4.23, 11.32, 8.5], "O100": [11.12, 4.16, 2.37], "O101": [0.59, 2.06, 3.55], "O102": [10.52, 3.43, 7.15], "O103": [0.98, 8.34, 6.09], "O104": [6.22, 1.19, 9.64], "O105": [4.39, 12.73, 11.95], "O106": [6.98, 8.09, 11.87], "O107": [1.58, 1.91, 6.97], "O108": [7.24, 7.52, 3.21], "O109": [8.74, 11.14, 3.92], "O110": [4.19, 0.26, 5.72], "O111": [1.01, 9.3, 10.5]}}, "gap_in_hse06_ev": 5.34, "gap_in_r2scan_ev": 4.25, "levels": [{"charges": "+1/0", "above_valence_edge_in_hse06_ev": 0.85, "below_conduction_edge_in_hse06_ev": 4.49, "above_valence_edge_in_r2scan_ev": 0.1}, {"charges": "0/−1", "above_valence_edge_in_hse06_ev": 2.49, "below_conduction_edge_in_hse06_ev": 2.86, "above_valence_edge_in_r2scan_ev": 1.41}, {"charges": "−1/−2", "above_valence_edge_in_hse06_ev": 1.66, "below_conduction_edge_in_hse06_ev": 3.69, "above_valence_edge_in_r2scan_ev": 0.97}, {"charges": "0/−2", "above_valence_edge_in_hse06_ev": 2.07, "below_conduction_edge_in_hse06_ev": 3.27, "above_valence_edge_in_r2scan_ev": 1.19}], "vertical_levels": [{"from_charge": "+1", "to_charge": "0", "above_valence_edge_in_hse06_ev": 2.61, "below_conduction_edge_in_hse06_ev": 2.73}, {"from_charge": "−1", "to_charge": "−2", "above_valence_edge_in_hse06_ev": 3.49, "below_conduction_edge_in_hse06_ev": 1.86}, {"from_charge": "−2", "to_charge": "−1", "above_valence_edge_in_hse06_ev": 0.33, "below_conduction_edge_in_hse06_ev": 5.01}], "u_by_charge_in_hse06_ev": {"0": 1.63, "−1": -0.83}, "states_in_hse06": [{"charge": "+1", "unpaired_electrons": 1, "carriers": "on or beside the defect", "lowest_of_the_charges_tried_at_fermi_levels": "below 0.85 eV", "formation_energy_in_hse06_ev": -1.1, "formation_energy_in_r2scan_ev": -0.44, "correction_included_in_hse06_ev": 0.15, "bonds_of_the_added_O": "O at 1.31, La at 2.58, La at 2.59, La at 2.96 Å", "O_atoms_that_moved_over_1.2_angstrom_and_may_have_moved_the_defect": 2, "new_bonds_between_anions": ["O52–O111 at 1.31 Å"], "atoms_with_most_spin": [{"atom": "O52", "spin": 0.52, "from_the_added_atom_angstrom": 1.3, "bonds": "O at 1.31, La at 2.48, La at 2.52, La at 3.15 Å"}, {"atom": "O111", "spin": 0.45}], "other_minima": [{"uncorrected_energy_over_this_in_hse06_ev": 0.06, "unpaired_electrons": 1}], "unpaired_electrons_tried_in_either_method": [1, 3], "starts": {"HSE06": 2, "r²SCAN": 21}, "largest_force_ev_per_angstrom": 0.037, "relaxed_positions_of_atoms_that_moved_over_0.15_angstrom": {"La25": [11.45, 6.4, 2.04], "La26": [3.22, 8.37, 11.16], "La33": [2.53, 8.4, 4.17], "La35": [-1.21, 3.12, 4.63], "O52": [1.53, 7.53, 1.3], "O53": [3.44, 5.92, 11.1], "O62": [1.82, 10.14, 2.7], "O79": [1.35, 0.82, 1.02], "O83": [4.9, 6.3, 5.69], "O89": [1.35, 4.76, 0.92], "O92": [1.74, 11.41, 5.59], "O107": [1.35, 2.09, 6.81], "O111": [0.8, 7.76, 11.84]}}, {"charge": "0", "unpaired_electrons": 0, "carriers": "on or beside the defect", "lowest_of_the_charges_tried_at_fermi_levels": "above 0.85 eV and below 2.07 eV", "formation_energy_in_hse06_ev": -0.25, "formation_energy_in_r2scan_ev": -0.34, "bonds_of_the_added_O": "O at 1.46, La at 2.40, La at 2.40, La at 2.67 Å", "O_atoms_that_moved_over_1.2_angstrom_and_may_have_moved_the_defect": 2, "new_bonds_between_anions": ["O52–O111 at 1.46 Å"], "other_minima": [{"uncorrected_energy_over_this_in_hse06_ev": 0.22, "unpaired_electrons": 0}], "unpaired_electrons_tried_in_either_method": [0, 2], "starts": {"HSE06": 3, "r²SCAN": 23}, "largest_force_ev_per_angstrom": 0.04, "relaxed_positions_of_atoms_that_moved_over_0.15_angstrom": {"Hf19": [3.33, 5.16, 1.34], "La25": [11.58, 6.45, 1.94], "La26": [3.21, 8.33, 11.23], "La33": [2.53, 8.34, 4.07], "O52": [1.95, 7.11, 1.37], "O62": [1.83, 10.13, 2.67], "O79": [1.38, 0.82, 0.98], "O83": [4.94, 6.27, 5.72], "O101": [0.59, 1.94, 3.46], "O107": [1.35, 2.09, 6.8], "O111": [1.07, 7.44, 11.85]}}, {"charge": "−1", "unpaired_electrons": 1, "carriers": "on or beside the defect", "formation_energy_in_hse06_ev": 2.24, "formation_energy_in_r2scan_ev": 1.06, "correction_included_in_hse06_ev": 0.01, "bonds_of_the_added_O": "La at 2.38, La at 2.48, La at 2.62 Å", "O_atoms_that_moved_over_1.2_angstrom_and_may_have_moved_the_defect": 2, "atoms_with_most_spin": [{"atom": "O111", "spin": 0.68}, {"atom": "O52", "spin": 0.3, "from_the_added_atom_angstrom": 2.3, "bonds": "Hf at 2.16, La at 2.33, La at 2.49, La at 2.71 Å"}], "unpaired_electrons_tried_in_either_method": [1], "starts": {"HSE06": 2, "r²SCAN": 18}, "largest_force_ev_per_angstrom": 0.014, "relaxed_positions_of_atoms_that_moved_over_0.15_angstrom": {"Hf19": [3.32, 5.26, 1.39], "Hf20": [4.42, 4.81, 4.6], "La33": [2.55, 8.22, 3.95], "O52": [2.18, 7.09, 1.52], "O62": [1.83, 10.1, 2.64], "O79": [1.33, 0.82, 1.08], "O83": [5.02, 6.23, 5.8], "O87": [3.24, 5.74, 3.43], "O97": [2.9, 3.11, 2.11], "O98": [4.91, 6.82, 1.58], "O107": [1.43, 2.03, 6.87], "O111": [0.68, 7.6, 11.47]}}, {"charge": "−2", "unpaired_electrons": 0, "lowest_of_the_charges_tried_at_fermi_levels": "above 2.07 eV", "formation_energy_in_hse06_ev": 3.89, "formation_energy_in_r2scan_ev": 2.03, "correction_included_in_hse06_ev": 0.12, "bonds_of_the_added_O": "La at 2.32, La at 2.46, La at 2.52 Å", "O_atoms_that_moved_over_1.2_angstrom_and_may_have_moved_the_defect": 2, "other_minima": [{"uncorrected_energy_over_this_in_hse06_ev": 0.2, "unpaired_electrons": 0}], "unpaired_electrons_tried_in_either_method": [0], "starts": {"HSE06": 3, "r²SCAN": 12}, "largest_force_ev_per_angstrom": 0.018, "relaxed_positions_of_atoms_that_moved_over_0.15_angstrom": {"Hf13": [4.69, 2.15, 1.78], "Hf15": [0.89, 2.88, 1.67], "Hf19": [3.35, 5.35, 1.42], "Hf20": [4.44, 4.81, 4.64], "La21": [11.88, 10.98, 10.99], "La25": [11.82, 6.9, 1.63], "La26": [2.85, 8.4, 11.28], "La33": [2.58, 8.19, 3.94], "O52": [2.33, 7.16, 1.58], "O62": [1.84, 10.09, 2.66], "O65": [3.22, 3.71, 5.76], "O78": [10.16, 10.66, 6.74], "O79": [1.28, 0.85, 1.3], "O83": [5.03, 6.21, 5.87], "O86": [10.92, 9.58, 9.27], "O87": [3.25, 5.74, 3.51], "O89": [1.36, 4.78, 0.81], "O97": [2.92, 3.19, 2.06], "O98": [5.0, 6.76, 1.66], "O111": [0.4, 8.34, 11.53]}}]}